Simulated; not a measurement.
{"material": "Pm-3m YbHg(100) on Cmcm TaB(010)", "family": "joints between two conductors", "design": {"substrate": "TaB", "film": "YbHg", "fit": 1}, "method": "One abrupt interface between two stoichiometric slabs in vacuum, at 0 K, with the film strained to the substrate. Indices are on the axes of each space group's standard setting. Each crystal was relaxed beforehand in r²SCAN+rVV10 in VASP. The learned potential PET-MAD ranked its faces and endings, and with D3 chose the arrangement, and but for magnetic metals and some other magnets set the film's thinning and inner displacements and each slab's far face, which DFT holds as they are. r²SCAN+rVV10 in our DFT code (PAW, 480 eV, dipole correction) relaxed up to 6 Å on each side of the interface, and the same atoms of each slab alone, for up to three pairs of endings. The values are those of the pair with the highest work of separation less the cost of its two cuts, which is the potential's less what the bare slabs gain in DFT.", "check_against_measurements": {"summary": "The works were compared with published values for 30 pairs. The 6 pairs of solid elements, whose values rest on estimated surface energies, were 0.27 J/m² off (root mean square), but the 24 of a metal on a carbide, nitride or boride, mostly measured as liquid drops and then raised by 28% (the median by which the solid metals' calculated surface energies exceed their liquids' measured surface tensions), were 1.3 J/m² too high on average, and their differences hardly beat predicting none (1.15 against 1.26 J/m²). The work functions of 41 faces, nearly all of elements, were 0.31 eV off, and 0.11 eV too low on average. Works between other compounds, and the distance, are unchecked. About a fifth of the library was added after this comparison: most of its magnets, ordered alloys and semimetals, every crystal of over 24 atoms, and those with Pr, Nd or a noble gas.", "properties": {"work of separation": {"bar": "missed, with an error in a change of 1.18 J/m², against a bar of 0.45 and 1.44 for predicting no change", "least_change_taken_as_resolved": "1.45 J/m²"}, "contact potential": {"bar": "missed, with an error in a change of 0.41 eV, against a bar of 0.30 and 0.82 for predicting no change", "least_change_taken_as_resolved": "0.45 eV"}}}, "warnings": ["Nothing tests how far the two crystals would react in time, or whether this interface could be grown. Other faces, endings or oxygen contents can give very different values."], "substrate": {"formula": "TaB", "space_group": "Cmcm", "lattice_lengths_A": [3.273, 8.664, 3.15], "face": "(010)", "cells_in_the_ending": 1, "outer_planes_before_relaxing": "Ta, B at 0.7 Å, B at 1.8 Å, Ta at 2.5 Å", "on_the_relaxed_bare_face": "each element's outermost atom lies at a depth of 0.0 Å for Ta and 0.8 Å for B", "bare_work_function_eV": 4.46}, "film": {"formula": "YbHg", "space_group": "Pm-3m", "lattice_lengths_A": [3.637, 3.637, 3.637], "face": "(100)", "cells_in_the_ending": 1, "outer_planes_before_relaxing": "Hg, Yb at 1.8 Å", "on_the_relaxed_bare_face": "each element's outermost atom lies at a depth of 0.0 Å for Hg and 1.8 Å for Yb", "note": "The lattice lengths are the unstrained crystal's, and the bare levels the strained film's.", "bare_work_function_eV": 4.1}, "fit": "4 cells of YbHg(100) on 5 of TaB(010), with [001] along [10-2], in 51.6 Å² and 92 atoms; the film is strained by +0.6% and −3.2% in the plane and +1.9% along its normal", "values": {"work_of_separation_J_per_m2": 3.12, "shortest_distance_across_A": 2.79, "contact_potential_eV": -0.36}, "standard_errors": {"work_of_separation_J_per_m2": 0.38, "contact_potential_eV": 0.62, "shortest_distance_across_A": 0.14}, "definitions": {"work_of_separation_J_per_m2": "The energy to part the interface into two relaxed slabs, with the film still strained.", "shortest_distance_across_A": "The shortest distance between an atom of the substrate and one of the film.", "contact_potential_eV": "The film's work function less the substrate's, on the bare faces that join.", "standard_errors": "Rough allowances for tied endings, a field in a slab, charge in r²SCAN's bands or a semimetal's gap on the k-mesh. They aren't statistical, and leave out the method's own error."}, "search": ["the learned potential PET-MAD, with D3's dispersion, relaxed 32 placings of 4 pairs of endings, and has a work of separation of 2.70 J/m² for this one", "TaB ends, before relaxing and in one cell of its face, in Ta, B at 0.7 Å, B at 1.8 Å, Ta at 2.5 Å", "YbHg ends, before relaxing and in one cell of its face, in Hg, Yb at 1.8 Å", "the potential has no spin, and was given Ca in place of Yb"], "other_endings": ["in the same DFT with TaB ending in B, Ta at 0.7 Å, Ta at 2.5 Å and YbHg ending in Yb, Hg at 1.8 Å, which ranks 0.62 J/m² behind: contact potential −1.61 eV and work of separation 2.36 J/m², with a bare work function of 4.88 eV for TaB, a bare work function of 3.27 eV for YbHg and Yb–B nearest across (its joined cell's furthest atom, of B, moved 0.31 Å)", "in the same DFT with TaB ending in B, Ta at 0.7 Å, Ta at 2.5 Å, which ranks 1.26 J/m² behind: contact potential −0.78 eV and work of separation 1.78 J/m², with a bare work function of 4.88 eV for TaB and Hg–B nearest across (its joined cell's furthest atom, of Yb, moved 1.18 Å)", "another pair of endings ties with the first, in this ranking or in the potential's alone, so its values could have come first"], "bonding": "shortest distance across 2.79 Å (Hg–Ta, the film's atom first); contacts within 1.17 times their covalent radii and 0.7 Å of both atoms' shortest: Hg–Ta 31.0 per nm² at 2.79–3.26 Å", "structure": {"cell_A": [[-6.301, 3.273, 0.0], [-3.15, -6.546, 0.0], [0.0, 0.0, 40.32]], "symbols": "Ta B B Ta Ta B B Ta Ta B B Ta Ta B B Ta Ta B B Ta Ta B B Ta Ta B B Ta Ta B B Ta Ta B B Ta Ta B B Ta Ta B B Ta Ta B B Ta Ta B B Ta Ta B B Ta Ta B B Ta Yb Hg Yb Hg Yb Hg Yb Hg Yb Hg Yb Hg Yb Hg Yb Hg Yb Hg Yb Hg Yb Hg Yb Hg Yb Hg Yb Hg Yb Hg Yb Hg", "substrate_atoms": 60, "positions_from_the_learned_potential_A": [[-5.52, -3.27, 6.76], [-3.94, -1.64, 7.51], [-5.51, -1.64, 8.49], [-3.94, -0.0, 9.25], [-5.51, -1.64, 11.06], [-3.94, 0.0, 11.79], [-5.51, -3.27, 12.83], [-3.94, -1.64, 13.55], [-5.51, -3.27, 15.37], [-3.93, -1.63, 16.12], [-5.5, -1.64, 17.11], [-3.91, 0.02, 17.9], [-5.52, -0.0, 6.76], [-3.94, 1.63, 7.51], [-5.51, 1.63, 8.49], [-7.09, -3.27, 9.25], [-5.51, 1.64, 11.06], [-7.09, -3.27, 11.79], [-5.51, 0.0, 12.83], [-3.94, 1.64, 13.56], [-5.51, 0.0, 15.38], [-3.94, 1.64, 16.13], [-5.51, 1.64, 17.15], [-7.11, -3.25, 17.89], [-2.37, -3.27, 6.76], [-7.09, 1.63, 7.51], [-2.36, -1.64, 8.49], [-0.79, -0.0, 9.25], [-2.36, -1.64, 11.06], [-0.79, -0.0, 11.79], [-2.36, -3.27, 12.83], [-7.09, 1.64, 13.56], [-2.36, -3.27, 15.38], [-7.09, 1.63, 16.13], [-2.37, -1.64, 17.11], [-0.81, -0.02, 17.9], [-2.37, -0.0, 6.76], [-3.94, -4.91, 7.51], [-5.51, -4.91, 8.49], [-3.94, -3.27, 9.25], [-5.51, -4.91, 11.06], [-3.94, -3.27, 11.79], [-2.36, 0.0, 12.83], [-3.94, -4.91, 13.55], [-2.36, 0.0, 15.38], [-3.94, -4.92, 16.12], [-5.51, -4.9, 17.11], [-3.94, -3.27, 17.84], [-8.67, -3.27, 6.76], [-7.09, -1.64, 7.51], [-2.36, -4.91, 8.49], [-7.09, -0.0, 9.25], [-8.66, -1.64, 11.06], [-7.09, -0.0, 11.79], [-8.66, -3.27, 12.83], [-7.09, -1.64, 13.56], [-8.67, -3.27, 15.39], [-7.09, -1.64, 16.12], [-2.37, -4.9, 17.12], [-7.06, -0.01, 17.89], [-2.37, -0.02, 33.56], [-6.31, -4.11, 31.7], [-2.37, -0.02, 29.7], [-6.31, -4.11, 27.75], [-2.37, -0.01, 25.89], [-6.47, -4.19, 23.87], [-2.39, -0.01, 22.04], [-5.66, -4.6, 19.9], [-5.52, 1.62, 33.56], [-3.16, -5.74, 31.7], [-5.52, 1.62, 29.7], [-3.16, -5.74, 27.75], [-5.52, 1.62, 25.89], [-3.14, -5.93, 23.9], [-5.52, 1.64, 20.77], [-2.58, -5.09, 19.89], [-3.95, -3.29, 33.56], [-4.73, -0.83, 31.7], [-3.95, -3.29, 29.7], [-4.73, -0.83, 27.75], [-3.95, -3.29, 25.89], [-4.76, -0.68, 23.93], [-3.93, -3.3, 22.09], [-5.28, -1.47, 19.89], [-7.1, -1.65, 33.56], [-1.58, -2.47, 31.7], [-7.1, -1.65, 29.7], [-1.58, -2.47, 27.75], [-7.1, -1.65, 25.89], [-1.41, -2.37, 23.86], [-7.09, -1.65, 22.17], [-2.21, -1.98, 19.91]], "relaxed_positions_A": [[-5.52, -3.27, 6.76], [-3.94, -1.64, 7.51], [-5.51, -1.64, 8.49], [-3.94, -0.0, 9.25], [-5.51, -1.64, 11.06], [-3.94, 0.0, 11.79], [-5.51, -3.27, 12.83], [-3.94, -1.64, 13.55], [-5.51, -3.27, 15.4], [-3.93, -1.63, 16.17], [-5.51, -1.64, 17.1], [-3.89, 0.02, 17.96], [-5.52, -0.0, 6.76], [-3.94, 1.63, 7.51], [-5.51, 1.63, 8.49], [-7.09, -3.27, 9.25], [-5.51, 1.64, 11.06], [-7.09, -3.27, 11.79], [-5.51, 0.0, 12.83], [-3.94, 1.64, 13.55], [-5.51, 0.01, 15.41], [-3.94, 1.65, 16.19], [-5.51, 1.64, 17.17], [-7.11, -3.24, 17.94], [-2.37, -3.27, 6.76], [-7.09, 1.63, 7.51], [-2.36, -1.64, 8.49], [-0.79, -0.0, 9.25], [-2.36, -1.64, 11.06], [-0.79, 0.0, 11.79], [-2.36, -3.27, 12.83], [-7.09, 1.64, 13.55], [-2.36, -3.27, 15.4], [-7.08, 1.63, 16.19], [-2.36, -1.64, 17.09], [-0.84, -0.02, 17.96], [-2.37, -0.0, 6.76], [-3.94, -4.91, 7.51], [-5.51, -4.91, 8.49], [-3.94, -3.27, 9.25], [-5.51, -4.91, 11.06], [-3.94, -3.27, 11.79], [-2.36, 0.0, 12.83], [-3.94, -4.91, 13.55], [-2.36, -0.0, 15.39], [-3.94, -4.92, 16.17], [-5.51, -4.9, 17.09], [-3.94, -3.27, 17.9], [-8.67, -3.27, 6.76], [-7.09, -1.64, 7.51], [-2.36, -4.91, 8.49], [-7.09, -0.0, 9.25], [-8.66, -1.64, 11.06], [-7.09, 0.0, 11.79], [-8.66, -3.27, 12.83], [-7.09, -1.64, 13.55], [-8.67, -3.28, 15.41], [-7.09, -1.64, 16.14], [-2.37, -4.9, 17.1], [-7.06, -0.04, 17.94], [-2.37, -0.01, 33.32], [-6.3, -4.1, 31.46], [-2.37, -0.01, 29.46], [-6.31, -4.1, 27.51], [-2.37, -0.01, 25.65], [-6.44, -4.17, 23.75], [-2.38, -0.01, 22.05], [-5.69, -4.6, 19.91], [-5.52, 1.63, 33.32], [-3.15, -5.74, 31.46], [-5.52, 1.63, 29.46], [-3.16, -5.74, 27.51], [-5.52, 1.63, 25.65], [-3.13, -5.86, 23.8], [-5.52, 1.64, 20.85], [-2.62, -5.1, 19.91], [-3.94, -3.28, 33.32], [-4.73, -0.83, 31.46], [-3.94, -3.28, 29.46], [-4.73, -0.83, 27.51], [-3.94, -3.28, 25.65], [-4.75, -0.71, 23.81], [-3.94, -3.28, 22.06], [-5.25, -1.44, 19.91], [-7.09, -1.65, 33.32], [-1.58, -2.46, 31.46], [-7.09, -1.64, 29.46], [-1.58, -2.46, 27.51], [-7.09, -1.64, 25.65], [-1.44, -2.38, 23.75], [-7.09, -1.64, 22.15], [-2.18, -1.96, 19.91]], "largest_force_eV_per_A": 0.053}, "run_times": ["structure search with the learned potential PET-MAD and D3 (92 atoms): 122 s on 16 vCPUs (AMD EPYC).", "r²SCAN+rVV10 relaxation of a slab in our DFT code, 5 runs (32 to 92 atoms): 156 to 2,829 s each on 16 vCPUs (AMD EPYC).", "r²SCAN+rVV10 single point of a slab in our DFT code, 5 runs (32 to 92 atoms): 337 to 7,196 s each on 16 vCPUs (AMD EPYC, Intel Xeon).", "r²SCAN+rVV10 relaxation of a slab in our DFT code, 2 runs (60 atoms): 49 to 58 s each on 16 vCPUs (AMD EPYC).", "r²SCAN+rVV10 single point of a slab in our DFT code, 2 runs (60 atoms): 83 to 93 s each on 16 vCPUs (AMD EPYC)."]}